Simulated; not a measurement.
{"formula": "KBeSbSe3", "space_group": "P2_1/m", "property": "Mössbauer parameters", "of": {"nucleus": "121Sb"}, "method": {"name": "r²SCAN+rVV10", "program": "dft", "known_error": "In our tests its isomer shifts missed 16 measured ones by 0.5 mm/s on average, and its quadrupole couplings missed 83 measured ones of various elements, three of them Sb's, by 10% in the median."}, "notes": ["The parameters are for atoms at rest. Velocities are for the γ ray of 37.13 keV. The coupling is eQVzz, for the ground level's tabulated quadrupole moment Q of −543 mb (Stone, IAEA, INDC(NDS)-0833, 2021).", "The isomer shift is against InSb, from the density at the nucleus by a straight line that is fitted to the measured shifts of 16 sites. In our tests that line put InSb itself at +0.47 mm/s, and not at zero. How well it ranks similar crystals hasn't been tested.", "Spin–orbit coupling is left out, which can move the gradients at and beside Sb. In our tests it moved some heavy elements' by next to nothing, and Bi's in Bi₂Se₃ by over half.", "The remaining notes are on the crystal's structure and ground state.", "The gap in r²SCAN+rVV10 is typically 20 to 30% too narrow, by our tests."], "structure": {"cell": {"a": 9.192, "b": 3.942, "c": 9.462, "beta": 102.59}, "sites": [["K", "2e", 0.2127, 0.25, 0.1624], ["Be", "2e", 0.5926, 0.25, 0.0791], ["Sb", "2e", 0.1484, 0.25, 0.651], ["Se", "2e", 0.4985, 0.25, 0.839], ["Se", "2e", 0.8444, 0.25, 0.1364], ["Se", "2e", 0.8593, 0.25, 0.5823]], "relaxed_in": "r²SCAN+rVV10", "starting_structure": "a calculated one from the Alexandria database"}, "values": {"sites": {"Sb": {"isomer_shift_mm_per_s": -7.03, "quadrupole_coupling_mm_per_s": 6.37, "Vzz_1e21_V_per_m2": -14.5, "asymmetry": 0.23, "Vzz_axis": "along a"}}}, "ground_state": {"method": "r²SCAN+rVV10", "program": "dft", "energy_above_hull_meV_per_atom": 60, "magnetic_order": "none"}, "notes_on_the_results": {"notes": ["By Löwdin's projections, Sb's valence shell holds 1.91 s and 2.40 p electrons, of which the p orbital along the axis of Vzz holds 0.85 electrons, and the two across it 0.78 each on average. These counts move charge from anions to cations, so they compare only between sites with like neighbours, and to about 0.03 electron. In our tests an imbalance of under 0.2 electron followed the gradient poorly. In a few test crystals an s electron was worth about −19 mm/s of shift, and a p electron +1."]}, "run_times": {"this_property": ["r²SCAN+rVV10 single point with electric field gradients (12 atoms, 120 k-points): 11 s on 16 vCPUs (Intel Xeon).", "r²SCAN+rVV10 single point (12 atoms, 120 k-points): 17 s on 16 vCPUs (Intel Xeon).", "Together these used 7.5 vCPU-minutes."]}}